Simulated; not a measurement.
{"formula": "ScRh4Sn6", "space_group": "I-42m", "property": "relaxed structure and formation energy", "method": {"name": "r²SCAN", "program": "dft", "known_error": "On alloys and other crystals with few anions or none in our tests, it missed measured formation enthalpies by 0.05 eV per atom and volumes by 1.5% on average. Its competing phases and elements may have used any of our builds. Put on one zero, their energies agreed within 0.13 meV per atom in nine of ten, but about one magnetic run in fifty ended in another state."}, "notes": ["A learned potential took the relaxation's first steps, and DFT finished it. No distortion of lower symmetry was looked for, except any that an order of spins or orbitals brings, so the crystal may be unstable against one.", "The values with spin–orbit coupling rest on a further run, with no atom moved. All the others leave it out.", "The hull is built from a list of measured and predicted phases of these elements, in the same method. Most of those were relaxed by a learned potential and then loosely by DFT, which in a few left the potential's cell as it was.", "In our tests the cohesive energies of 22 transition metals missed by 0.4 eV per atom on average, and a compound carries its elements' errors in proportion.", "The states at the Fermi level are averaged over about 0.1 eV.", "A label such as Sn1 counts that element's sites, in the structure's order.", "The formation energy is relative to hcp Sc (ferromagnetic in r²SCAN, unlike the real metal; the moments lower that metal by about 40 meV per Sc atom), fcc Rh and grey Sn.", "Our list of phases has no other structure of this formula, so none was compared.", "r²SCAN puts grey tin, the reference for Sn, about 0.1 eV per atom too far below white tin, the metal (against the real difference in Mehl et al., arXiv:2010.07168). So a metal's formation energy can be about 0.1 eV too high for each Sn atom, as our fit to measured intermetallics also finds, with a wide scatter. That changes its energy above the hull only where elemental Sn is a competing phase."], "values": {"formation_energy_eV_per_atom": -0.533, "energy_above_hull_meV_per_atom": 50, "cohesive_energy_eV_per_atom": 4.66, "band_gap_eV": 0.0, "states_at_fermi_level_per_eV_per_atom": 0.47, "unenhanced_sommerfeld_coefficient_mJ_per_K2_per_mol_of_atoms": 1.12, "density_g_per_cm3": 8.5, "volume_Å3_per_atom": 20.76, "magnetic_order": "none", "formation_energy_with_spin_orbit_eV_per_atom": -0.529, "band_gap_with_spin_orbit_eV": 0.0, "states_at_fermi_level_with_spin_orbit_per_eV_per_atom": 0.47, "dimensions_of_bonding": 3, "is_polar": false, "nearest_neighbours_Å": {"Rh–Sn": 2.57, "Sc–Rh": 3.12}, "neighbours": {"Sc": "4 Rh at 3.12 Å and 12 Sn (4 at 3.20, 4 at 3.44 and 4 at 3.89 Å)", "Rh": "6 Sn at 2.57 to 2.74 Å, 2 Rh at 2.95 Å and 1 Sc at 3.12 Å", "Sn1": "4 Rh at 2.61 Å, 4 Sn at 3.28 Å and 2 Sc at 3.44 Å", "Sn2": "4 Rh (1 at 2.57, 2 at 2.73 and 1 at 2.74 Å), 3 Sn (1 at 3.08 and 2 at 3.28 Å) and 2 Sc at 3.20 and 3.89 Å [6 more Sn at 3.75 to 3.82 Å]"}, "lowest_mixture_of_other_formulas": [{"formula": "RhSn2", "space_group": "Fm-3m", "share_of_atoms": 0.682, "formation_energy_eV_per_atom": -0.407, "structure_is_by_analogy": true}, {"formula": "Sc2Rh3Sn2", "space_group": "R3m", "share_of_atoms": 0.318, "formation_energy_eV_per_atom": -0.962, "structure_is_by_analogy": true}], "energy_above_that_mixture_meV_per_atom": 50}, "structure": {"cell": {"a": 6.887, "c": 9.63}, "sites": [["Sc", "2a", 0, 0, 0], ["Rh", "8i", 0.1882, 0.1882, 0.4267], ["Sn", "4c", 0, 0.5, 0], ["Sn", "8i", 0.1582, 0.1582, 0.7091]], "relaxed_in": "r²SCAN", "before_relaxation": {"source": "a calculated one from the Alexandria database", "space_group": "I-42m", "cell": {"a": 6.932, "c": 9.723}, "sites": [["Sc", "2a", 0, 0, 0], ["Rh", "8i", 0.1874, 0.1874, 0.4267], ["Sn", "4c", 0, 0.5, 0], ["Sn", "8i", 0.1597, 0.1597, 0.7096]]}}, "notes_on_the_results": {"notes": ["Weak moments appear on a coarse mesh of k-points, but not on the finest."]}, "run_times": {"relaxation_and_ground_state": ["The learned potential PET-MAD, first guess at the structure, which DFT may not use (11 atoms): 9 s on 4 vCPUs (AMD EPYC).", "r²SCAN single point, 6 runs (11 atoms): from 8 s (5×5×5 k-mesh, light settings) to 30 s (384 k-points) on 4 vCPUs (AMD EPYC), summing to 2.2 min.", "r²SCAN single point, 4 runs (spin-polarised): from 24 s (22 atoms, 72 k-points, light settings) to 42 s (11 atoms, 384 k-points) on 16 vCPUs (AMD EPYC), summing to 2.1 min.", "r²SCAN relaxation (11 atoms, 192 k-points, spin-polarised, 5 steps): 28 s on 16 vCPUs (AMD EPYC).", "r²SCAN single point with band energies (11 atoms, 192 k-points, bands at 106 k-points): 13 s on 16 vCPUs (AMD EPYC).", "r²SCAN single point with density of states (11 atoms, 75 k-points, 600-point k-mesh for the density of states): 24 s on 4 vCPUs (AMD EPYC).", "r²SCAN+SOC single point with density of states (11 atoms, 75 k-points, 600-point k-mesh for the density of states): 37 s on 16 vCPUs (AMD EPYC).", "Together these used 66 vCPU-minutes."]}}